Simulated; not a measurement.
{"formula": "Y10Si6B", "space_group": "P-31m", "property": "plasma frequency and Fermi velocity", "method": {"name": "r²SCAN", "program": "The DFT code and BoltzTraP2 26.3.1", "known_error": "In our tests on 28 metals, its plasma frequencies missed the measured ones by 13% in the median and were mostly too high, most of all in the magnets Fe and FeSn, at 1.7 and 2.6 times the measured."}, "notes": ["BoltzTraP2 interpolated the bands from 500 irreducible k-points. The sums over the Fermi surface are at 300 K, without spin–orbit coupling. The plasma frequency is Drude's, unscreened. All electrons are taken to have one mean free path λ, which isn't calculated. Correlations that make electrons heavier are left out.", "These are the figures of the magnetic order that is given, and can change much with that order."], "caution": "The crystal's structure or ground state is in some doubt; see the notes after the results.", "structure": {"cell": {"a": 8.513, "c": 6.448}, "sites": [["Y", "2c", "1/3", "2/3", 0], ["Y", "2d", "1/3", "2/3", 0.5], ["Y", "6k", 0.2433, 0, 0.2314], ["Si", "6k", 0.3957, 0, 0.7527], ["B", "1a", 0, 0, 0]], "relaxed_in": "r²SCAN", "starting_structure": "a calculated one from the Materials Project"}, "values": {"plasma_frequency_eV": 1.41, "rms_fermi_velocity_1e5_m_per_s": 1.97, "resistivity_times_mean_free_path_1e-16_ohm_m2": 54.6, "lowest_plasma_frequency_eV": 1.19, "highest_plasma_frequency_eV": 1.78, "resistivity_times_mean_free_path_along_best_axis_1e-16_ohm_m2": 35.7, "resistivity_times_mean_free_path_along_worst_axis_1e-16_ohm_m2": 74.2, "spin_polarisation_of_current_percent": 36}, "ground_state": {"method": "r²SCAN", "program": "dft", "energy_above_hull_meV_per_atom": 65, "magnetic_order": "ferromagnetic", "kind_of_order_is_decided_in_this_method": false}, "notes_on_the_results": {"notes": ["The plasma frequency is 1.19 eV in the ab plane and 1.78 along c, with a root mean square of 1.41.", "The resistivity times λ is 74.2 × 10⁻¹⁶ Ω m² in the ab plane and 35.7 along c, with a harmonic mean of 54.6.", "The mean plasma frequency is 1.16 eV for the majority spin and 0.80 eV for the minority spin, which add in squares. In these sums the two spins have 0.29 and 0.18 states per eV and atom, with root-mean-square velocities of 2.06 and 1.81 × 10⁵ m/s. With one relaxation time, the current's spin polarisation is 36%, in favour of the majority spin.", "The remaining notes are on the crystal's structure and ground state.", "The magnetic order is undecided, since no order with opposed spins was tried. DFT often gives a metal weak moments that the real one lacks, so this one's may not be real."]}, "run_times": {"this_property": ["r²SCAN single point with band energies, 7 runs (17 atoms, 288 k-points, spin-polarised): from 44 s (bands at 37 k-points) to 80 s (bands at 500 k-points) on 16 vCPUs (AMD EPYC), summing to 7.5 min.", "BoltzTraP2, band interpolation and Boltzmann transport, 4 runs (17 atoms, 15 bands): from 4 s (37 irreducible k-points) to 6 s (500 irreducible k-points) on 4 vCPUs (AMD EPYC), summing to 19 s.", "Together these used 2.0 vCPU-hours."]}}